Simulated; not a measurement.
{"formula": "Ti3Cu2Au", "space_group": "P4mm", "property": "a calculation that gave no result", "of": {"calculation": "magnetocrystalline anisotropy", "settings": {"functional": "r2SCAN", "self-consistent": false}}, "method": {"name": "magnetocrystalline anisotropy, for the crystal as relaxed in r²SCAN", "program": "dft"}, "notes": ["The remaining notes are on the crystal's structure and ground state.", "r²SCAN can give a metal moments that are too large, or that the real one lacks, and can choose the wrong order."], "caution": "The crystal's structure or ground state is in some doubt; see the notes after the results.", "structure": {"cell": {"a": 3.166, "c": 9.082}, "sites": [["Ti", "1a", 0, 0, 0], ["Ti", "1a", 0, 0, 0.3305], ["Ti", "1b", 0.5, 0.5, 0.5164], ["Cu", "1a", 0, 0, 0.6672], ["Cu", "1b", 0.5, 0.5, 0.1688], ["Au", "1b", 0.5, 0.5, 0.8313]], "relaxed_in": "r²SCAN", "starting_structure": "a calculated one from the Open Quantum Materials Database"}, "ground_state": {"method": "r²SCAN", "program": "dft", "energy_above_hull_meV_per_atom": 80, "magnetic_order": "antiferromagnetic", "kind_of_order_is_decided_in_this_method": false}, "notes_on_the_results": {"notes": ["The anisotropy is not settled, since the spins' response to spin–orbit coupling could not be solved.", "The remaining notes are on the crystal's structure and ground state.", "The magnetic order is undecided, since the lowest states are too close to rank with confidence."]}, "run_times": {"this_calculation": ["r²SCAN single point with force-theorem magnetic anisotropy, stopped by an error (12 atoms, 196 k-points, spin-polarised): 88 s on 16 vCPUs (Intel Xeon)."]}}